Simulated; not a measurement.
{"formula": "Cs2GeSe4", "space_group": "C2/m", "property": "surface energy and band edges", "of": {"face": "(1 1 -1)", "termination": "Cs, with Se at 0.42 Å beneath it as cut"}, "method": {"name": "r²SCAN+rVV10 on a slab, with HSE06 for the band edges that are marked so", "program": "dft", "known_error": "In our tests on ten faces, ionisation energies were on average 0.4 eV off in HSE06 and 0.8 in r²SCAN, and up to 1.1 and 1.7 too low (MgO), and seven faces' affinities 0.3 and 0.4 eV off on average, and up to 0.9 and 1.2; the surface energy is untested."}, "notes": ["The cut breaks 14.6 Cs–Se (3.63 to 3.87 Å) bonds per nm², for the two new faces together.", "The slab is bare and stoichiometric. A learned potential (PET-OMat) chose its cut and starting positions, from which r²SCAN+rVV10 relaxed it, with its middle held. A reconstruction may have been missed.", "The remaining notes are on the crystal's structure and ground state.", "The gap in r²SCAN+rVV10 is typically 20 to 30% too narrow, by our tests."], "caution": "The crystal's structure or ground state is in some doubt; see the notes after the results.", "values": {"surface_energy_J_per_m2": 0.2, "ionisation_energy_eV": 4.32, "electron_affinity_eV": 2.32, "ionisation_energy_hse06_eV": 4.64, "electron_affinity_hse06_eV": 2.06, "gap_at_face_eV": 2.0, "tensile_surface_stress_averaged_over_directions_N_per_m": 0.1, "outer_atoms_move_out_from_slab_middle_A": {"Cs": -0.15}}, "structure": {"cell": {"a": 15.293, "b": 7.615, "c": 10.082, "beta": 121.8}, "sites": [["Cs", "4i", 0.0897, 0, 0.3555], ["Cs", "4i", 0.3407, 0, 0.2157], ["Ge", "4i", 0.3415, 0, 0.7966], ["Se", "4i", 0.182, 0, 0.7689], ["Se", "4i", 0.3736, 0, 0.5995], ["Se", "8j", 0.0863, 0.2489, 0.0319]], "relaxed_in": "r²SCAN+rVV10", "starting_structure": "a calculated one from the Materials Project", "slab": {"atoms": 42, "thickness_A": 18.1, "surface_cell": {"a": 8.54, "b": 9.66, "gamma": 92.3}}}, "ground_state": {"method": "r²SCAN+rVV10", "program": "dft", "energy_above_hull_meV_per_atom": 0, "magnetic_order": "none"}, "notes_on_the_results": {"notes": ["The remaining notes are on the crystal's structure and ground state.", "Learned potentials relaxed some other structures of this formula and put them higher, and DFT didn't calculate them, so one may still be lower."]}, "run_times": {"this_property": ["The learned potential PET-OMat, first guess at the structure, which DFT may not use (14 atoms): 13 s on 4 vCPUs (AMD EPYC).", "The learned potential PET-OMat, screening and relaxations of candidate slabs, 3 runs (at most 128 atoms): from 41 s (1 face) to 3.7 min (12 faces) on 16 vCPUs, summing to 5.5 min.", "r²SCAN+rVV10 relaxation in a fixed cell, 6 runs (cell with vacuum): from 18 s (28 atoms, 4 k-points, 7 steps) to 42 s (42 atoms, 9 k-points, 6 steps) on 16 vCPUs (AMD EPYC), summing to 3.0 min.", "r²SCAN+rVV10 single point, 8 runs (cell with vacuum): from 8 s (28 atoms, 4 k-points) to 36 s (42 atoms, 9 k-points) on 16 vCPUs (AMD EPYC), summing to 2.7 min.", "r²SCAN+rVV10 single point, 4 runs: from 14 s (14 atoms, 3×3×3 k-mesh) to 25 s (28 atoms, 4 k-points, cell with vacuum) on 4 vCPUs (AMD EPYC), summing to 85 s.", "r²SCAN+rVV10 single point with band energies, 3 runs (42 atoms, 9 k-points, cell with vacuum): from 42 s (bands at 13 k-points) to 69 s (bands at 17 k-points) on 16 vCPUs (AMD EPYC), summing to 2.8 min.", "r²SCAN+rVV10 single point with band energies, 2 runs (14 atoms, bands at 1 k-point): 12 s (16 k-points) and 14 s (3×3×3 k-mesh) on 4 vCPUs (AMD EPYC).", "HSE06 single point with band energies (14 atoms, 3×3×3 k-mesh, bands at 5 k-points): 29 s on 16 vCPUs (AMD EPYC).", "HSE06 single point, 3 runs (28 atoms, 4 k-points, cell with vacuum): 50 to 69 s each on 16 vCPUs (AMD EPYC), summing to 3.0 min.", "Together these used 4.8 vCPU-hours.", "These runs were for 3 cuts of its faces together."]}}